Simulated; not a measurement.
{"formula": "Fr4BeBi2", "space_group": "R-3m", "property": "orbital make-up of the electronic states", "method": {"name": "r²SCAN+rVV10, with Löwdin's projections of the states", "program": "our DFT code", "known_error": "In our tests on 61 crystals, our DFT code and VASP agreed within 0.05 eV on a centre and 1 point on a share nine times in ten, but another choice of orbitals often changes a share by 10 to 60% of itself, and typically moves a centre by 0.1 eV, or by 0.3 for an early metal's d and 0.7 for a metal's p."}, "notes": ["Our DFT code projects the states on free atoms' orbitals, made orthogonal by Löwdin's method, and our own script averages over energy, so counts and shares are approximate.", "A shell's centre is the mean energy of the middle 80% of its filled states, over all its element's atoms, and its marks are the means around their 10% and 90% points. Its count includes its share of the bonds, so a formally empty shell has one too.", "Energies are from the valence-band top, and states are counted down to −17 eV. A shell may have gaps between its marks, so its centre is a mean and needn't be a level. Weight in a distant band can pull a mark far out, and the centre too.", "The shares of the highest filled and the lowest empty state are means over any states that are degenerate with them. Those within 0.3 eV can differ, since a flatter band nearby can outweigh that state.", "These states are calculated without spin–orbit coupling, which would split Bi 6p, and could mix or swap the make-up of the band edges.", "The remaining notes are on the crystal's structure and ground state.", "Nearly all the compounds of Fr from which the hull is built are copies of like elements' compounds, so a missing competing phase is likelier than usual.", "The ground state's two gaps alone don't show whether spin–orbit coupling has inverted the bands.", "Without spin–orbit coupling, the gap in r²SCAN+rVV10 of a compound of Pb, Bi or Po can be far wider than the real one, as it is in PbTe and Bi₂Te₃.", "With spin–orbit coupling a gap in r²SCAN+rVV10 is usually too narrow, unless the bands are inverted, so it needn't be nearer the real one than the gap without."], "caution": "Some of these results are doubtful; see the notes after them.", "structure": {"cell": {"a": 6.574, "c": 29.988}, "sites": [["Fr", "6c", 0, 0, 0.2085], ["Fr", "6c", 0, 0, 0.3641], ["Be", "3a", 0, 0, 0], ["Bi", "6c", 0, 0, 0.0782]], "relaxed_in": "r²SCAN+rVV10", "starting_structure": "a guess, made by putting other elements into a structure that a learned potential had relaxed, and scaling its cell"}, "values": {"filled_shells": {"Bi 6s": {"electrons_per_atom": 1.7, "centre_eV": -9.64, "lower_mark_eV": -10.1, "upper_mark_eV": -7.3}, "Bi 6p": {"electrons_per_atom": 4.3, "centre_eV": -0.82, "lower_mark_eV": -2.4, "upper_mark_eV": -0.2}}, "shares_within_0.3_eV_of_the_valence_band_top_percent": {"Bi 6p": 89, "the rest": 11}, "shares_within_0.3_eV_of_the_conduction_band_bottom_percent": {"Bi 6s": 15, "Bi 6p": 4, "the rest": 81}, "shares_of_the_highest_filled_state_percent": {"Bi 6p": 93, "the rest": 7}, "shares_of_the_lowest_empty_state_percent": {"Bi 6s": 17, "the rest": 83}}, "ground_state": {"method": "r²SCAN+rVV10", "program": "our DFT code", "energy_above_hull_meV_per_atom": 37, "magnetic_order": "none"}, "notes_on_the_results": {"notes": ["The rest of the states lies in shells that aren't named, such as most elements' outer s, or in no orbital, as between the atoms. At the conduction-band bottom it is so large that the named shells are a poor description. Most metals' empty p shells aren't projected on, so their neighbours' counts and shares take in part of that weight."]}, "run_times": {"this_property": ["Our DFT code, r²SCAN+rVV10 single point with density of states (7 atoms, 6×6×6 k-mesh, 10×10×10 k-mesh for the density of states): 43 s on 16 vCPUs (Intel Xeon)."]}}